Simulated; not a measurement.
{"formula": "BiAl2Se4", "space_group": "P4/nnc", "property": "refractive index and optical absorption", "method": {"name": "r²SCAN+rVV10 by independent particles, moved to HSE06's gap, without excitons, local fields, phonons or spin–orbit coupling", "program": "dft", "known_error": "In our tests on 54 crystals with direct gaps over 1.2 eV, it missed the refractive index measured below the gap by 3% on average, while Abbe numbers were about a quarter too high, and absorption near the edge was often only half the measured."}, "notes": ["If p, d or f levels of Bi form a band edge, spin–orbit coupling mixes them, which can brighten a weak or forbidden transition, though not one that parity forbids.", "The onsets share the error of HSE06's gap. In our tests on 56 compounds of Tl, Pb or Bi, HSE06 without spin–orbit coupling missed the measured gap by 0.5 eV on average, and was usually too wide.", "Coordinates of k are in the reciprocal axes of the conventional cell.", "The remaining notes are on the crystal's structure and ground state.", "Without spin–orbit coupling, the gap in r²SCAN+rVV10 of a compound of Pb, Bi or Po can be far wider than the real one, as it is in PbTe and Bi₂Te₃.", "With spin–orbit coupling a gap in r²SCAN+rVV10 is usually too narrow, so it needn't be nearer the real one than the gap without."], "caution": "Some of these results are doubtful; see the notes after them.", "structure": {"origin_choice": 2, "cell": {"a": 7.793, "c": 12.445}, "sites": [["Bi", "4e", 0.25, 0.25, 0.1235], ["Al", "4c", 0.25, 0.75, 0.75], ["Al", "4d", 0.25, 0.75, 0], ["Se", "16k", 0.0785, 0.5893, 0.1253]], "relaxed_in": "r²SCAN+rVV10", "starting_structure": "a calculated one from the Materials Project"}, "values": {"refractive_index_at_long_wavelengths": 2.72, "electronic_permittivity": 7.42, "refractive_index_at_589_nm": 3.0, "refractive_index_at_589_nm_by_polarisation": {"across c": 3.08, "along c": 2.84}, "birefringence_at_long_wavelengths": 0.167, "birefringence_at_589_nm": 0.232, "abbe_number": 7.3, "onset_of_direct_absorption_at_1_per_μm_eV": 3.06, "onset_above_band_gap_eV": 0.04, "onset_of_direct_absorption_at_10_per_μm_eV": 3.15, "direct_absorption_at_589_nm_per_μm": 0, "efficiency_of_an_ideal_solar_cell_0.5_μm_thick_by_direct_absorption_percent": 3.8}, "ground_state": {"method": "r²SCAN+rVV10", "program": "dft", "energy_above_hull_meV_per_atom": 0, "magnetic_order": "none"}, "notes_on_the_results": {"notes": ["Every transition is moved up by 0.37 eV, which makes the least direct gap 3.06 eV, as in HSE06. The band gap in HSE06 is 3.02 eV, and without phonons nothing is absorbed between the two.", "The transition across r²SCAN+rVV10's least direct gap, at a point near k = (0.26, 0.04, 0.36), is weak: its Kane energy 2|p|²/m is 0.31 eV, as a mean over polarisations (0.44 across c and 0.05 along c). The first transition at that point whose mean Kane energy is 1 eV or more lies 0.47 eV higher. But absorption is strong just above that gap, so the transition across the least direct gap doesn't describe the edge.", "Up to 10 eV, the mean ε₂, smoothed, has peaks of 16 at 4.2 eV and 8.5 at 7.0 eV.", "Sunlight (AM1.5G) offers 1.8 mA/cm² above the band gap of 3.02 eV, of which a film 500 nm thick on a mirror, with no reflection at its front, absorbs 1.5. With only the radiative loss of a perfect absorber with that gap, a film's efficiency would be 3.8%.", "Spin–orbit coupling, which is left out, narrows the least direct gap by 0.89 eV, and may move the onsets by as much. The Abbe number would be lower, with the edge so near to blue light. A solar cell's efficiency could be far from this one.", "The remaining notes are on the crystal's structure and ground state.", "The ground state's band edges weren't searched for again with spin–orbit coupling, so its gap with that may be too wide."]}, "run_times": {"this_property": ["HSE06 single point with band energies (28 atoms, 18 k-points, bands at 7 k-points): 66 s on 32 vCPUs (Intel Xeon).", "r²SCAN+rVV10 single point with independent-particle optics, 2 runs (28 atoms, 36 k-points): 24 s (1 k-point for the optics, 58 empty bands) and 26 min (135 empty bands) on 16 vCPUs.", "Together these used 7.6 vCPU-hours."]}}